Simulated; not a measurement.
{"formula": "Cs2TlIrBr6", "space_group": "Fm-3m", "property": "Bader charges", "method": {"name": "r²SCAN+rVV10, with Bader's analysis of the density", "program": "our DFT code", "known_error": "In our tests on over 100 crystals, our DFT code's and VASP's mean charges of an element differed by 0.01 e in the median, and by about 0.3 e at most, in perchlorates, where our DFT code's match a calculation with all the electrons."}, "notes": ["A Bader charge is not an oxidation state: in a salt it's usually smaller, and in an alloy it also counts how the atoms share the space.", "Our own script averages the atoms' charges, and gives any maximum of the density on a bond between two like atoms of a non-metal or metalloid to those atoms.", "The values leave out spin–orbit coupling.", "The remaining notes are on the crystal's structure and ground state.", "In our tests on compounds of Rh, Ir, Pd, Pt or Au with oxygen or a halogen, the gap in r²SCAN+rVV10 was typically 30 to 50% narrower than HSE06's, which may itself be too wide.", "With spin–orbit coupling a gap in r²SCAN+rVV10 is usually too narrow, so it needn't be nearer the real one than the gap without."], "structure": {"cell": {"a": 11.093}, "sites": [["Cs", "8c", 0.25, 0.25, 0.25], ["Tl", "4a", 0, 0, 0], ["Ir", "4b", 0.5, 0.5, 0.5], ["Br", "24e", 0.2749, 0, 0]], "relaxed_in": "r²SCAN+rVV10", "starting_structure": "a calculated one from the Open Quantum Materials Database"}, "values": {"mean_charges_e": {"Cs": 0.86, "Tl": 0.72, "Ir": 0.68, "Br": -0.52}, "mean_basin_volumes_Å3": {"Cs": 40.3, "Tl": 27.3, "Ir": 16.5, "Br": 36.1}}, "ground_state": {"method": "r²SCAN+rVV10", "program": "our DFT code", "energy_above_hull_meV_per_atom": 14, "magnetic_order": "none"}, "run_times": {"this_property": ["Our DFT code, r²SCAN+rVV10 single point with Bader charges (10 atoms, 5×5×5 k-mesh): 14 s on 4 vCPUs (AMD EPYC)."]}}